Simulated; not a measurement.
{"what": "The passage of one Au atom through monolayer 1T-PtSe₂ with two Se vacancies, one in each face and as close as they can be.", "series": ["Metals through monolayer 1T-PtSe₂ with two Se vacancies, one in each face and as close as they can be (the metal changes)", "Au through openings in monolayer 1T-PtSe₂ (the opening changes)", "Au through sheets with two chalcogen vacancies, one in each face and as close as they can be (the sheet changes)"], "method": "Plane-wave PAW DFT in our DFT code, with a smooth cutoff about 570 eV, Gaussian smearing of 0.01 eV, a dipole correction and a search for lower electronic states at each minimum and top. Structures, and every value that names no other method, are from r²SCAN+rVV10 on Γ alone, at its own lattice constant. The values of HSE06+rVV10, rev-vdW-DF2, RPBE are single points at those structures, and not their own minima or saddles. HSE06's rVV10 has our DFT code's own fitted damping. RPBE has no dispersion. Each value under energies includes the change that r²SCAN+rVV10 gave on a Γ-centred 3×3 k-mesh. The periodic cell is neutral, with one guest, and the sheet free-standing, with no substrate, metal film or field. Energies are static, with no zero-point or thermal terms, and with collinear spin and no spin–orbit coupling.", "search": "The learned potential PET-MAD-S 1.6 proposed the structures: it dropped the atom on up to ten spots of each face (or of one, where they're alike) and put it at 16 random places in the sheet, all within 3.4 Å of the defect's middle, and relaxed 15 ways through, of which 2 had their minima relaxed in DFT. The minima and tops given here were then relaxed in r²SCAN+rVV10, with every atom free and the cell fixed, the tops by a climbing elastic band. The atom was also dropped into the widest channel in r²SCAN+rVV10 itself. The path is the lowest over all those hops, which may be joined through copies by symmetry. Hops that looked far lower than the highest weren't climbed. No path was tried on which the atom stays behind in place of one of the sheet's, so a lower route may exist.", "lab_check": "The barriers are unchecked, as we found no measured one for a metal's passage through a known opening. Against related measurements, mostly on supported sheets or bulk crystals, r²SCAN+rVV10 missed two of our marks. Taking a top under the free atom's energy plus 0.3 eV as passable, it gave 4 of 5 reported outcomes (3 of them inferred with DFT's help), but not the only one that was blocked, Au at bilayer silica. For K on graphene it gave a binding 46% (0.46 eV) stronger, and a height just over 7% lower, than those on graphite, against marks of 25% and 7%. It met our marks on 6 bond lengths in graphene's holes (1.2% off on average; 4 are EXAFS fits of N-doped carbon powders) and on adatoms' sites and magnetism (5 of 6 right, but not Co's site).", "known_errors": "The search can miss a lower path or minimum. A second one, with other random starts and twice the effort, moved 5 of 58 random cases' barriers by over 0.1 eV: one down by 0.4 eV (53%), and four up by 8 to 14%. Another learned potential led DFT to a barrier over 0.1 eV lower in 2 of 27 (by 4 to 5%), and to such a deeper minimum in 1 of 28 (by 7% of its binding). Cells about twice as large moved 10 barriers by 0.05 eV on average (1.5% of their mean, but 45% of the smallest), and their binding energies by up to 7%, though the cases that depend most on the k-mesh weren't among them. In 4 cases VASP, on the same structures, differed by up to 0.02 eV in the barrier (at most 8%) and up to 0.13 eV in the binding energy (29% of that one).", "definitions": "A minimum counts if the guest has pulled none of the sheet's atoms from its place and lies within 4.2 Å of the defect's axis, or else only where no other was found. A landing is the lowest such one that an atom dropped from that side relaxed into, which can lie within the sheet, or at which the proposed paths stopped at over 1.8 Å from the middle on that side, if the way from there has the same top. A barrier is the path's top over that landing, so it leaves out the energy to get away again afterwards. The binding energy is the free atom's and the empty sheet's, less that of the deepest minimum that counts, which needn't lie on the path. A height is over the sheet's middle plane, as that lies about the atom. The solid metal is fcc Au.", "empty_sheet": {"cell": "Pt16Se30", "unstrained_lattice_constant_A": 3.684, "faces_are_alike": true, "widest_straight_channel_radius_to_the_nuclei_A": 2.01, "cell_moment_muB": {"r²SCAN+rVV10": 0.0, "HSE06+rVV10": 0.0, "rev-vdW-DF2": 0.0, "RPBE": 0.0}, "highest_filled_and_lowest_empty_level_from_the_upper_vacuum_eV": {"r²SCAN+rVV10": [-5.62, -4.86], "HSE06+rVV10": [-5.77, -4.76]}, "about": "This is the lowest form that was found from starts near the plain cut. One whose atoms have hopped to other sites could be lower.", "largest_move_as_the_opening_relaxed_A": 0.13}, "free_atom_moment_muB": {"r²SCAN+rVV10": 1.0, "HSE06+rVV10": 1.0, "rev-vdW-DF2": 1.0, "RPBE": 1.0}, "outcome": "In r²SCAN+rVV10 the opening holds the atom 2.6 eV more tightly than the perfect sheet does, so getting away costs more than passing.", "energies": {"barrier_from_above_eV": {"r²SCAN+rVV10": 1.94, "HSE06+rVV10": 2.06, "rev-vdW-DF2": 1.82, "RPBE": 1.95}, "binding_energy_eV": {"r²SCAN+rVV10": 4.11, "HSE06+rVV10": 3.99, "rev-vdW-DF2": 3.5, "RPBE": 2.51}, "top_over_the_free_atom_eV": {"r²SCAN+rVV10": -2.17, "HSE06+rVV10": -1.92, "rev-vdW-DF2": -1.68, "RPBE": -0.55}, "deepest_minimum_over_the_solid_metal_eV": {"r²SCAN+rVV10": -0.29}, "top_over_the_solid_metal_eV": {"r²SCAN+rVV10": 1.64}, "deepest_minimum_over_an_adatom_on_the_perfect_sheet_eV": {"r²SCAN+rVV10": -2.57, "HSE06+rVV10": -2.63, "rev-vdW-DF2": -2.11, "RPBE": -1.8}, "top_over_an_adatom_on_the_perfect_sheet_eV": {"r²SCAN+rVV10": -0.64, "HSE06+rVV10": -0.56, "rev-vdW-DF2": -0.29, "RPBE": 0.15}}, "rates": {"about": "log₁₀ of the passages a second of an atom at the upper landing, by Arrhenius's law with an assumed, and not calculated, attempt frequency of 10¹³ per second. It leaves out getting away on the far side, and the atom's leaving by easier ways.", "at_100_C": {"r²SCAN+rVV10": -13.2, "HSE06+rVV10": -14.8, "rev-vdW-DF2": -11.6, "RPBE": -13.3, "spread_in_decades": 3.2}, "at_400_C": {"r²SCAN+rVV10": -1.5, "HSE06+rVV10": -2.4, "rev-vdW-DF2": -0.6, "RPBE": -1.6, "spread_in_decades": 1.8}}, "landing_from_above": {"height_A": 1.48, "nearest_neighbours_A": {"Pt": [2.6, 2.6, 2.61]}, "guest_hirshfeld_moment_muB": 0.05, "guest_bader_charge_e": -0.02, "largest_move_of_a_sheet_atom_A": 0.2, "cell_moment_muB": {"r²SCAN+rVV10": 1.0, "HSE06+rVV10": 1.0, "rev-vdW-DF2": 1.0, "RPBE": 1.0}, "highest_filled_and_lowest_empty_level_from_the_upper_vacuum_eV": {"r²SCAN+rVV10": [-5.07, -4.55], "HSE06+rVV10": [-5.41, -4.37]}}, "top_of_the_path": {"height_A": -0.0, "nearest_neighbours_A": {"Pt": [2.43, 2.45]}, "guest_hirshfeld_moment_muB": 0.02, "guest_bader_charge_e": -0.02, "largest_move_of_a_sheet_atom_A": 0.81, "cell_moment_muB": {"r²SCAN+rVV10": 1.0, "HSE06+rVV10": 1.0, "rev-vdW-DF2": 1.0, "RPBE": 1.0}, "about_the_moments": "On the finer k-mesh r²SCAN+rVV10 gives the cell 0.56 μB, so these moments, and the splitting of any levels, come partly from the coarser one.", "highest_filled_and_lowest_empty_level_from_the_upper_vacuum_eV": {"r²SCAN+rVV10": [-5.08, -4.84], "HSE06+rVV10": [-5.32, -4.73]}, "energy_of_bending_the_sheet_alone_eV": 1.8}, "path": {"about": "From above to below, in r²SCAN+rVV10, without the finer mesh. Energies count from the landing from above, and the images' include the smearing's entropy.", "steps": [{"minimum_eV": 0.0, "height_A": 1.48, "nearest_neighbours_A": {"Pt": [2.6, 2.6, 2.61]}}, {"hop": "climbed", "images_height_A": [1.48, 1.19, 0.6, -0.0, -0.59, -1.19, -1.48], "images_eV": [0.0, 0.32, 1.33, 1.73, 1.34, 0.34, 0.0], "images_cell_moment_muB": [1.0, 1.0, 1.0, 1.0, 1.0, 1.0, 1.0]}, {"minimum_eV": 0.0, "height_A": -1.48, "nearest_neighbours_A": {"Pt": [2.6, 2.6, 2.61]}}], "crosses_this_far_from_the_axis_A": 0.1, "higher_paths_tops_eV": [1.77]}, "structures": {"about": "Cartesian positions in Å, from r²SCAN+rVV10, of the guest and of 24 of the sheet's atoms about its way.", "cell": [[14.737, 0.0, 0.0], [-7.368, 12.763, 0.0], [0.0, 0.0, 17.0]], "empty": ["Pt -0.85 1.48 0.00", "Pt -2.74 4.75 0.00", "Se -0.89 3.64 1.27", "Se -2.71 2.59 -1.27", "Pt 2.74 -4.75 0.00", "Pt 0.85 -1.48 0.00", "Se 2.71 -2.59 1.27", "Se 0.89 -3.64 -1.27", "Pt 2.72 1.57 -0.09", "Se 4.52 0.53 1.29", "Se 2.66 -0.51 -1.37", "Pt 0.90 4.73 -0.05", "Se 2.72 3.66 1.29", "Se 0.89 2.56 -1.37", "Pt 4.55 -1.58 -0.05", "Se 4.64 2.68 -1.32", "Se -4.64 -2.68 1.32", "Pt -4.55 1.58 0.05", "Se -2.66 0.51 1.37", "Se -4.52 -0.53 -1.29", "Pt -0.90 -4.73 0.05", "Pt -2.72 -1.57 0.09", "Se -0.89 -2.56 1.37", "Se -2.72 -3.66 -1.29"], "landing_from_above": ["Au 0.89 0.51 1.47", "Pt -0.95 1.62 0.00", "Pt -2.76 4.78 0.00", "Se -0.90 3.81 1.37", "Se -2.76 2.64 -1.31", "Pt 2.76 -4.77 0.00", "Pt 0.93 -1.63 0.00", "Se 2.85 -2.69 1.37", "Se 0.90 -3.71 -1.31", "Pt 2.73 1.58 -0.04", "Se 4.55 0.52 1.32", "Se 2.71 -0.56 -1.35", "Pt 0.91 4.77 -0.02", "Se 2.72 3.68 1.32", "Se 0.87 2.63 -1.35", "Pt 4.59 -1.60 -0.02", "Se 4.59 2.65 -1.31", "Se -4.64 -2.68 1.33", "Pt -4.59 1.60 0.02", "Se -2.71 0.53 1.32", "Se -4.54 -0.52 -1.32", "Pt -0.92 -4.78 0.02", "Pt -2.73 -1.58 0.05", "Se -0.89 -2.61 1.32", "Se -2.72 -3.67 -1.32"], "top_of_the_path": ["Au 0.04 -0.06 0.00", "Pt -1.18 2.05 0.00", "Pt -2.83 4.91 0.00", "Se -0.99 4.03 1.41", "Se -2.99 2.87 -1.41", "Pt 2.77 -4.80 0.00", "Pt 1.26 -2.18 0.00", "Se 3.05 -2.81 1.51", "Se 0.91 -4.04 -1.51", "Pt 2.60 1.48 -0.11", "Se 4.47 0.51 1.30", "Se 2.79 -0.72 -1.34", "Pt 0.88 4.84 0.00", "Se 2.64 3.60 1.26", "Se 0.79 2.71 -1.37", "Pt 4.68 -1.63 0.05", "Se 4.56 2.61 -1.33", "Se -4.55 -2.64 1.33", "Pt -4.63 1.65 0.00", "Se -2.74 0.67 1.37", "Se -4.44 -0.49 -1.26", "Pt -0.93 -4.87 -0.04", "Pt -2.58 -1.51 0.11", "Se -0.77 -2.77 1.34", "Se -2.68 -3.61 -1.30"]}, "run_times": ["relaxation with r²SCAN+rVV10 in our DFT code (3 atoms): 9 s on 8 vCPUs (AMD EPYC).", "starting structures, relaxed by the learned potential PET-MAD-S 1.6 (46 atoms): 24 s on 4 vCPUs (AMD EPYC).", "r²SCAN+rVV10 relaxations in our DFT code, with searches for lower electronic states, 20 runs (46 to 47 atoms): 107 to 378 s each on 16 vCPUs (AMD EPYC).", "a search for resting places and paths, by the learned potential PET-MAD-S 1.6 (47 atoms): 639 s on 8 vCPUs (AMD EPYC).", "r²SCAN+rVV10 climbing elastic band in our DFT code, with a search for lower electronic states at its top, 3 runs (47 atoms): 768 to 1,784 s each on 16 vCPUs (AMD EPYC).", "single points in our DFT code, with searches for lower electronic states, by r²SCAN+rVV10, rev-vdW-DF2, RPBE, 4 runs (1 to 47 atoms): 49 to 1,480 s each on 16 vCPUs (AMD EPYC).", "HSE06+rVV10 single point in our DFT code, started from r²SCAN+rVV10's, with searches for lower electronic states, 4 runs (1 to 47 atoms): 19 to 54 s each on one H200.", "single points in our DFT code, with searches for lower electronic states, by r²SCAN+rVV10 (46 atoms): 189 s on 16 vCPUs (AMD EPYC).", "r²SCAN+rVV10 relaxation of the solid metal in our DFT code (1 atoms): 13 s on 8 vCPUs (AMD EPYC)."]}